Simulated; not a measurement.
{"material": "Hf0.5Zr0.5O2 with Sc on 6.25% of the cation sites, compensating vacancies on 1.56% of the O sites and uncompensated vacancies on 1.56% of the O sites, stress-free", "series": ["Hf0.5Zr0.5O2 with 2 Sc on cation sites, 1 anion vacancy and n uncompensated anion vacancies, in a cell of 32 formula units, stress-free: the number n changes", "Hf0.5Zr0.5O2 with 2 X on cation sites, 1 anion vacancy and 1 uncompensated anion vacancy, in a cell of 32 formula units, stress-free: the element X changes", "Fluorite oxides with 2 Sc on cation sites, 1 anion vacancy and 1 uncompensated anion vacancy, in a cell of 32 formula units, stress-free: the host changes"], "method": "Plane-wave PAW DFT in our DFT code, with static nuclei, in a neutral periodic cell of 32 formula units, Hf15Zr15Sc2O62. Structures were searched with the learned potential PET-MAD, which also proposed the steps, and relaxed on r²SCAN+rVV10's forces at the k-point (¼, ¼, ¼). Values in r²SCAN, PBEsol and LDA are each relaxed again in that functional, on its own lattice, and HSE06's are single points on the r²SCAN+rVV10 structures. Energies, gaps and charges are taken on four k-points that include Γ, after a search for lower electronic states, which also tries spin in the main method and r²SCAN, and in the others if the gap is narrow. A gap is between the last filled and the first empty level there, a defect's included. The smooth cutoff is centred at 570 eV, or 510 eV in HSE06. The cell's edges are free and its angles held. The polar phase's long axis is a, its polar and spacer layers alternate along b, and its polar axis is c. Space groups are those of the pure oxides. The starting state was tested for a plateau by relaxing its atoms further, towards 0.001 eV/Å, and then its cell if they moved, and any fall of over 0.5 meV per formula unit was kept. The reversed states and any minimum on a route weren't tested so. The cations are in one fixed quasi-random arrangement. Coordinations are Hoppe's effective ones, with their weighted bond lengths. The dopants' and vacancies' sites aren't searched again in the reversed state, so it can differ in energy. Uniform reversal is a climbing elastic band on which the rows of anions along c are held in step, as is the ions' net shift along a and b. The atoms are otherwise free. A barrier is its top over the starting state. That top wasn't tested for a second unstable direction, so a lower way may lie beside it. The polarisation is half the charge that a reversal moves along c, by Berry phases. Those phases, and the images' and the reversed state's energies, are at (¼, ¼, ¼). The steepest slope is the field along c at which the band's own path would run downhill throughout. Nothing is relaxed in a field, so it only estimates the intrinsic coercive field. Real films switch by nuclei and moving walls, at lower fields. The free path holds no atoms, and its barrier depends on the cell's size. It was searched with PET-MAD, on which its way between the saddles rests. The other methods have only the saddle that is highest in the main one. PET-MAD would relax an uncompensated vacancy as a charged one, so it searched with those filled, and DFT refined the summits with them empty. So a path that begins at such a vacancy wasn't looked for.", "known_errors": ["The checks against measurements give mean differences, for r²SCAN+rVV10 unless another method is named. Our marks were set beforehand. A value's is in brackets, and changes between compositions or stresses have to be within 50% of their size, with 80% going the right way.", "The polarisation by the tetragonal route, against spontaneous ones inferred from Y-doped HfO2 films: 12% off on 3 values (mark 20%). This met our marks.", "That polarisation, against √3 times the remanent one of (111) HfO2 films with Ce, Y or Zr: 2.1 times as large on 5 values (mark 20%); the changes are 46% off; 2 of 2 go the right way. This missed our marks. A remanent value counts only the part of a film that is polar and switches.", "The steepest slope of a uniform reversal's energy against its polarisation, on the route where it's least, against the coercive fields along c of (111) HfO2 films with Ce, Y or Zr: 7.7 times as large on 5 values (mark 50%). This missed our marks. Films switch by nuclei and moving walls.", "Barriers have no measured values. Other dopants weren't checked, nor the effects of vacancies or strain.", "VASP's r²SCAN+rVV10 differs by 4% on 22 barriers (of 74 meV per formula unit on average).", "In undoped crystals, on 24 barriers (of 106 meV per formula unit on average), the differences from the RPA are 5% for r²SCAN+rVV10, 7% for r²SCAN, 5% for PBEsol, 9% for LDA and 12% for HSE06.", "The free path is searched twice, the second time harder, and the lower sound one is kept. ", "Our DFT code warns that the Berry phases' mesh is coarse, but 2×2×4 k-points changed 15 polarisations by 0.3% at most.", "Another quasi-random arrangement of the dopants changed 48 uniform barriers by 11% on average, and 37 meV per formula unit at most."], "starting_state": {"r²SCAN+rVV10": {"a_b_c_A": [5.244, 5.039, 5.066], "volume_per_cation_site_A3": 33.47, "by_element": {"Sc": {"coordination": 6.2, "bond_A": 2.136, "bader_charge_e": 2.12}, "Hf": {"coordination": 6.6, "bond_A": 2.127, "bader_charge_e": 2.72}, "Zr": {"coordination": 6.5, "bond_A": 2.139, "bader_charge_e": 2.61}, "O": {"coordination": 3.4, "bond_A": 2.133, "bader_charge_e": -1.36}}, "mean_anion_shifts_from_fluorite_A": {"tetragonal_along_a": 0.349, "polar_along_c": 0.275, "antipolar_along_c": 0.272}}, "gap_eV": {"r²SCAN+rVV10": 1.51, "HSE06": 2.15}}, "uniform_reversal": {"by the tetragonal structure": {"motion": "The threefold oxygens go back through their fluorite sites, and the same layers end polar.", "barrier_meV_per_formula_unit": {"r²SCAN+rVV10": 39.8, "r²SCAN": 42.4, "PBEsol": 39.8, "LDA": 34.9, "HSE06": 38.0}, "polarisation_uC_per_cm2": {"r²SCAN+rVV10": 49.4, "r²SCAN": 47.6, "PBEsol": 50.2, "LDA": 52.2}, "steepest_slope_as_a_field_there_and_back_MV_per_cm": {"r²SCAN+rVV10": [11.1, 9.9], "r²SCAN": [12.2, 10.3], "PBEsol": [11.2, 9.7], "LDA": [10.6, 9.3]}, "reversed_state's_energy_meV_per_formula_unit": {"r²SCAN+rVV10": 4.1, "r²SCAN": 4.6, "PBEsol": 4.6, "LDA": 4.3}, "r²SCAN+rVV10": {"tetragonal_minimum": "yes", "anions'_mean_travel_against_the_cations_A": 0.543, "effective_charge_of_an_anion_over_that_travel_e": -1.96, "images": {"charge_switched_uC_per_cm2": [0.0, 5.3, 11.6, 18.3, 25.8, 36.9, 46.5, 59.1, 71.6, 78.3, 85.5, 92.4, 98.8], "energy_meV_per_formula_unit": [0.0, 4.6, 17.8, 31.7, 37.7, 30.4, 23.2, 30.9, 39.6, 35.9, 23.7, 10.0, 4.1], "largest_force_left_eV_per_A": 0.07}}, "top": {"r²SCAN+rVV10": {"a_b_c_A": [5.206, 5.065, 5.072], "volume_per_cation_site_A3": 33.43, "by_element": {"Sc": {"coordination": 6.1, "bond_A": 2.133, "bader_charge_e": 2.12}, "Hf": {"coordination": 6.3, "bond_A": 2.122, "bader_charge_e": 2.73}, "Zr": {"coordination": 6.2, "bond_A": 2.136, "bader_charge_e": 2.62}, "O": {"coordination": 3.3, "bond_A": 2.13, "bader_charge_e": -1.36}}, "mean_anion_shifts_from_fluorite_A": {"tetragonal_along_a": 0.288, "polar_along_c": -0.112, "antipolar_along_c": -0.1}}, "gap_eV": {"r²SCAN+rVV10": 1.56, "HSE06": 2.23}}}, "with the layers changing roles": {"motion": "The spacer layers turn polar as the polar ones turn into spacers. Halfway is the Pbcn structure, or the tetragonal one where the antipolar shift vanishes.", "barrier_meV_per_formula_unit": null, "polarisation_uC_per_cm2": {"r²SCAN+rVV10": 48.4, "r²SCAN": 46.4, "PBEsol": 49.1, "LDA": 51.4}, "steepest_slope_as_a_field_there_and_back_MV_per_cm": {"PBEsol": [11.1, 8.5], "LDA": [10.8, 8.1]}, "reversed_state's_energy_meV_per_formula_unit": {"r²SCAN+rVV10": 18.5, "r²SCAN": 17.9, "PBEsol": 18.3, "LDA": 18.9}, "no_field": "In r²SCAN+rVV10 and r²SCAN the band takes another way, or is too irregular for one.", "antipolar_shift_near_halfway_A": {"r²SCAN+rVV10": -0.03, "r²SCAN": 0.0, "PBEsol": 0.0, "LDA": 0.0}, "r²SCAN+rVV10": {"anions'_mean_travel_against_the_cations_A": 0.526, "effective_charge_of_an_anion_over_that_travel_e": -1.99, "images": {"charge_switched_uC_per_cm2": [0.0, 0.1, 1.9, -0.7, 0.9, 0.6, 0.5, -1.0, 0.3, -0.3, -0.6, 2.2, 5.5, 11.1, 16.9, 26.5, 35.0, 41.1, 50.8, 56.3, 66.0, 73.8, 80.2, 85.8, 91.3, 96.8], "energy_meV_per_formula_unit": [0.0, 0.0, 0.6, 0.1, 0.2, 0.1, 0.0, 0.2, 0.0, 0.1, 0.1, 0.8, 5.0, 16.6, 30.2, 39.3, 34.6, 31.6, 61.3, 30.3, 41.6, 46.5, 42.8, 33.4, 23.5, 18.5], "largest_force_left_eV_per_A": 2.8}}, "top": {"r²SCAN+rVV10": {"a_b_c_A": [5.155, 5.063, 5.06], "volume_per_cation_site_A3": 33.02, "by_element": {"Sc": {"coordination": 6.3, "bond_A": 2.148, "bader_charge_e": 2.12}, "Hf": {"coordination": 6.7, "bond_A": 2.143, "bader_charge_e": 2.73}, "Zr": {"coordination": 6.6, "bond_A": 2.154, "bader_charge_e": 2.63}, "O": {"coordination": 3.4, "bond_A": 2.148, "bader_charge_e": -1.37}}, "mean_anion_shifts_from_fluorite_A": {"tetragonal_along_a": 0.23, "polar_along_c": -0.007, "antipolar_along_c": -0.025}}, "gap_eV": {"r²SCAN+rVV10": 0.35, "HSE06": 0.83}}}, "across the cation planes": {"motion": "The threefold oxygens go on through a plane of cations, by the Pbcm structure. That moves charge the opposite way to the other two routes.", "barrier_meV_per_formula_unit": {"r²SCAN+rVV10": 149.9, "r²SCAN": 163.2, "PBEsol": 147.2, "LDA": 142.3, "HSE06": 182.8}, "polarisation_uC_per_cm2": {"r²SCAN+rVV10": 66.6, "r²SCAN": 67.8, "PBEsol": 66.2, "LDA": 65.9}, "steepest_slope_as_a_field_there_and_back_MV_per_cm": {"r²SCAN+rVV10": [16.0, 15.6], "r²SCAN": [16.8, 16.5], "PBEsol": [17.3, 16.6], "LDA": [17.1, 16.8]}, "reversed_state's_energy_meV_per_formula_unit": {"r²SCAN+rVV10": 8.1, "r²SCAN": 8.4, "PBEsol": 7.4, "LDA": 7.3}, "r²SCAN+rVV10": {"anions'_mean_travel_against_the_cations_A": 0.71, "effective_charge_of_an_anion_over_that_travel_e": -2.02, "images": {"charge_switched_uC_per_cm2": [0.0, 6.8, 15.3, 26.0, 38.1, 51.5, 67.6, 80.6, 94.2, 106.9, 117.7, 126.3, 133.1], "energy_meV_per_formula_unit": [0.0, 6.4, 26.8, 60.1, 99.7, 133.8, 149.7, 139.2, 109.0, 69.7, 35.6, 14.8, 8.1], "largest_force_left_eV_per_A": 0.08}}, "top": {"r²SCAN+rVV10": {"a_b_c_A": [5.275, 4.999, 4.943], "volume_per_cation_site_A3": 32.58, "by_element": {"Sc": {"coordination": 5.4, "bond_A": 2.09, "bader_charge_e": 2.1}, "Hf": {"coordination": 6.0, "bond_A": 2.107, "bader_charge_e": 2.69}, "Zr": {"coordination": 6.0, "bond_A": 2.131, "bader_charge_e": 2.61}, "O": {"coordination": 3.1, "bond_A": 2.106, "bader_charge_e": -1.35}}, "mean_anion_shifts_from_fluorite_A": {"tetragonal_along_a": 0.372, "polar_along_c": 0.62, "antipolar_along_c": 0.619}}, "gap_eV": {"r²SCAN+rVV10": 1.13, "HSE06": 1.79}}}}, "easiest_uniform_route": {"r²SCAN+rVV10": "by the tetragonal structure", "r²SCAN": "by the tetragonal structure", "PBEsol": "by the tetragonal structure", "LDA": "by the tetragonal structure", "HSE06": "by the tetragonal structure"}, "lowest_free_path_found": {"search": "PET-MAD relaxed 14 paths, towards 3 reversed states. The one that was kept, by its r²SCAN+rVV10 top, began as the route by the tetragonal structure, taken as a moving front. It has 2 high summits in PET-MAD, of which r²SCAN+rVV10 refined 2.", "barrier_meV_per_formula_unit": {"r²SCAN+rVV10": 36.2, "r²SCAN": 37.0, "LDA": 31.7, "HSE06": 35.0}, "note": "Its rows of oxygen are in step at its top, as at a saddle of uniform reversal, though a single atom can lead the motion there. That top is lower than the bands above found.", "r²SCAN+rVV10": {"barrier_eV_per_cell": 1.16, "rows_of_oxygen_at_the_top": {"under a fifth of the way": 0, "on their way": 7, "over four fifths of the way": 1}}, "top": {"r²SCAN+rVV10": {"a_b_c_A": [5.199, 5.064, 5.073], "volume_per_cation_site_A3": 33.38, "by_element": {"Sc": {"coordination": 6.0, "bond_A": 2.136, "bader_charge_e": 2.12}, "Hf": {"coordination": 6.4, "bond_A": 2.125, "bader_charge_e": 2.73}, "Zr": {"coordination": 6.2, "bond_A": 2.137, "bader_charge_e": 2.62}, "O": {"coordination": 3.3, "bond_A": 2.132, "bader_charge_e": -1.36}}, "mean_anion_shifts_from_fluorite_A": {"tetragonal_along_a": 0.284, "polar_along_c": -0.114, "antipolar_along_c": -0.094}}, "gap_eV": {"r²SCAN+rVV10": 1.53, "HSE06": 2.2}}}, "changes": {"from": "Hf0.5Zr0.5O2 with Sc on 6.25% of the cation sites and compensating vacancies on 1.56% of the O sites, stress-free", "the barrier to uniform reversal by the tetragonal structure, in meV per formula unit": {"r²SCAN+rVV10": -7.2, "r²SCAN": -5.4, "PBEsol": -5.1, "LDA": -6.2, "HSE06": -7.4, "methods_agree_on_the_sign": "yes"}, "the barrier to uniform reversal across the cation planes, in meV per formula unit": {"r²SCAN+rVV10": 0.6, "r²SCAN": 3.3, "PBEsol": -3.0, "LDA": -5.7, "HSE06": 5.1, "methods_agree_on_the_sign": "no"}, "the barrier on the lowest free path found, in meV per formula unit": {"r²SCAN+rVV10": -8.0, "r²SCAN": -8.1, "LDA": -6.1, "HSE06": -8.0, "methods_agree_on_the_sign": "yes among these, but there is no value in PBEsol"}, "the polarisation that reverses by the tetragonal structure, in μC/cm²": {"r²SCAN+rVV10": -0.7, "r²SCAN": -0.8, "PBEsol": -0.5, "LDA": -0.4, "methods_agree_on_the_sign": "yes"}, "the polarisation that reverses across the cation planes, in μC/cm²": {"r²SCAN+rVV10": -0.2, "r²SCAN": -0.1, "PBEsol": -0.4, "LDA": -0.7, "methods_agree_on_the_sign": "too close to tell"}}, "r²SCAN+rVV10_structure_at_the_top_by_the_tetragonal_structure": {"cell_A": [[10.412, 0.0, 0.0], [0.0, 10.129, 0.0], [0.0, 0.0, 10.144]], "fractional_positions": {"Sc": "0.9873 0.0078 0.0311; 0.2470 0.5164 0.2876", "Hf": "0.9960 0.0073 0.5254; 0.0023 0.2508 0.7784; 0.9950 0.5014 0.5220; 0.0085 0.7532 0.2695; 0.2364 0.2503 0.5233; 0.2377 0.7463 0.5267; 0.5097 0.2415 0.2839; 0.5054 0.2572 0.7713; 0.5084 0.5097 0.0142; 0.4891 0.5030 0.5178; 0.5025 0.7421 0.2748; 0.7626 0.0047 0.7750; 0.7323 0.2463 0.0310; 0.7451 0.2472 0.5300; 0.7417 0.7539 0.0292", "Zr": "0.0091 0.2514 0.2684; 0.9926 0.5060 0.0311; 0.0077 0.7508 0.7792; 0.2552 0.0055 0.2723; 0.2555 0.0023 0.7763; 0.2405 0.2260 0.0041; 0.2548 0.5031 0.7768; 0.2413 0.7431 0.0279; 0.4945 0.0018 0.0249; 0.4901 0.0022 0.5290; 0.5042 0.7534 0.7666; 0.7604 0.0037 0.2813; 0.7556 0.5034 0.2785; 0.7615 0.5124 0.7747; 0.7493 0.7500 0.5243", "O": "0.1411 0.1163 0.1417; 0.1049 0.1198 0.3900; 0.1471 0.1111 0.6365; 0.1074 0.1125 0.8902; 0.1054 0.3681 0.1299; 0.1543 0.3707 0.3887; 0.0853 0.3571 0.6287; 0.1591 0.3539 0.8708; 0.1407 0.6205 0.1488; 0.1018 0.6245 0.3978; 0.1476 0.6095 0.6438; 0.1064 0.6095 0.8960; 0.0908 0.8631 0.1253; 0.1648 0.8645 0.3775; 0.0877 0.8575 0.6239; 0.1709 0.8469 0.8703; 0.3889 0.1512 0.1393; 0.3560 0.1373 0.4007; 0.3967 0.1274 0.6625; 0.4060 0.3928 0.3644; 0.3432 0.3804 0.6338; 0.3975 0.3679 0.9101; 0.3933 0.6066 0.1501; 0.3558 0.6421 0.4015; 0.3963 0.6261 0.6496; 0.3609 0.6278 0.8988; 0.3415 0.8836 0.1292; 0.4174 0.8974 0.3708; 0.3455 0.8793 0.6265; 0.4155 0.8994 0.8709; 0.6396 0.1150 0.1572; 0.6085 0.1146 0.4092; 0.6476 0.1304 0.6626; 0.5862 0.1393 0.9108; 0.5729 0.3600 0.1319; 0.6594 0.3558 0.3794; 0.5893 0.3695 0.6280; 0.6537 0.3816 0.8880; 0.6459 0.6141 0.1431; 0.6027 0.6113 0.3936; 0.6462 0.6244 0.6454; 0.6084 0.6336 0.8949; 0.5848 0.8536 0.1294; 0.6613 0.8543 0.3763; 0.5982 0.8731 0.6357; 0.6616 0.8823 0.8924; 0.8865 0.1399 0.1508; 0.8564 0.1314 0.4049; 0.8980 0.1347 0.6489; 0.8448 0.1458 0.8966; 0.8365 0.3901 0.1266; 0.9081 0.3872 0.3779; 0.8390 0.3910 0.6296; 0.9130 0.3979 0.8765; 0.8925 0.6352 0.1521; 0.8540 0.6292 0.4014; 0.8995 0.6333 0.6490; 0.8561 0.6429 0.9008; 0.8402 0.8893 0.1334; 0.9129 0.8872 0.3817; 0.8421 0.8938 0.6273; 0.9164 0.8989 0.8735"}}, "notes_on_the_results": {"doubts": ["A force of 2.80 eV/Å is left in the top of the route with the layers changing roles, so its energy isn't given.", "In PBEsol no saddle was found near the free path's top, so it has no value there."]}, "run_times": ["tighter r²SCAN+rVV10 relaxations of the phases in our DFT code, 5 runs (94 atoms): 56 to 150 s each on 8 vCPUs (AMD EPYC, Intel Xeon).", "one route's r²SCAN+rVV10 relaxations and elastic bands in our DFT code, with starts and steps from PET-MAD, 3 runs (94 atoms): 2,459 to 5,328 s each on 8 vCPUs (AMD EPYC).", "a search for paths with PET-MAD, and its r²SCAN+rVV10 saddles in our DFT code, 2 runs (94 atoms): 1,925 to 2,398 s each on 16 vCPUs (AMD EPYC).", "r²SCAN+rVV10 single points in our DFT code, with a search for lower electronic states and Bader charges (94 atoms): 2,464 s on 16 vCPUs (AMD EPYC).", "the phases, bands and saddle relaxed again in r²SCAN, in our DFT code, with steps from PET-MAD (94 atoms): 5,475 s on 8 vCPUs (AMD EPYC).", "tighter r²SCAN relaxations of the phases in our DFT code (94 atoms): 498 s on 8 vCPUs (Intel Xeon).", "r²SCAN single points in our DFT code, with a search for lower electronic states (94 atoms): 4,429 s on 8 vCPUs (Intel Xeon).", "the phases, bands and saddle relaxed again in PBEsol, in our DFT code, with steps from PET-MAD (94 atoms): 5,574 s on 8 vCPUs (AMD EPYC).", "tighter PBEsol relaxations of the phases in our DFT code (94 atoms): 351 s on 8 vCPUs (Intel Xeon).", "PBEsol single points in our DFT code, with a search for lower electronic states (94 atoms): 119 s on 16 vCPUs (AMD EPYC).", "the phases, bands and saddle relaxed again in LDA, in our DFT code, with steps from PET-MAD (94 atoms): 5,898 s on 8 vCPUs (AMD EPYC).", "tighter LDA relaxations of the phases in our DFT code (94 atoms): 126 s on 8 vCPUs (AMD EPYC).", "LDA single points in our DFT code, with a search for lower electronic states (94 atoms): 110 s on 16 vCPUs (AMD EPYC).", "HSE06 single points in our DFT code, with a search for lower electronic states (94 atoms): 265 s on one H200.", "r²SCAN+rVV10 single points in our DFT code, with a search for lower electronic states and Berry phases (94 atoms): 1,474 s on 16 vCPUs (AMD EPYC).", "r²SCAN single points in our DFT code, with a search for lower electronic states and Berry phases (94 atoms): 1,832 s on 16 vCPUs (AMD EPYC).", "PBEsol single points in our DFT code, with a search for lower electronic states and Berry phases (94 atoms): 404 s on 16 vCPUs (AMD EPYC).", "LDA single points in our DFT code, with a search for lower electronic states and Berry phases (94 atoms): 453 s on 16 vCPUs (AMD EPYC)."]}